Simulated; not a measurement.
{"formula": "Pu2Br4F", "space_group": "R-3m", "property": "magnetic ground state among collinear orders", "method": {"name": "r²SCAN+U (U = 1 eV on Pu)", "program": "dft", "known_error": "Our tests don't give its error for the magnetic order of a compound of Np or Pu, and it can choose the wrong order, or give one to a crystal that really has none."}, "notes": ["The moments are spins alone, and a site's is that within a sphere whose radius is about 0.4 of its atom's shortest bond.", "A label such as Br2 counts that element's sites, in the structure's order.", "The values with spin–orbit coupling rest on a further run, with no atom moved and the spins started along c. All the others leave it out. A small change in an actinide's spin doesn't show that the coupling matters little.", "The polarisation is averaged over about 0.1 eV.", "The moments on plutonium are the spins alone, without the orbital moment, which opposes the spin and is usually as large or larger. The real moments on plutonium, and their order, may be quite different, and in many such metals they vanish. With five 5f electrons plutonium's real moment is about 1 μB at most, and with six it is zero, so a larger spin here doesn't mean a larger real moment."], "caution": "Some of these results are doubtful; see the notes after them.", "values": {"magnetic_order": "ferromagnetic", "kind_of_order_is_decided_in_this_method": false, "net_moment_μB_per_formula_unit": 11.0, "magnetisation_T": 0.63, "site_moments_μB": {"Pu": 4.7, "Br2": -0.03}, "spin_polarisation_at_fermi_level_percent": 100, "whole_band_gap_of_the_insulating_spin_eV": 5.23, "with_spin_orbit": {"sizes_of_spin_moments_μB": {"Pu": 4.54}, "net_spin_moment_μB_per_formula_unit": 10.73}, "without_it_on_the_same_k_points": {"sizes_of_spin_moments_μB": {"Pu": 4.7}, "net_spin_moment_μB_per_formula_unit": 11.0}, "list_of_orders": [{"order": "parallel spins", "energy_meV_per_magnetic_atom": 0}, {"order": "spins opposed in all of the Pu–Pu pairs at 4.52 Å, none at 5.15 Å and none at 5.26 Å", "energy_meV_per_magnetic_atom": 2.0}, {"order": "spins opposed in none of the Pu–Pu pairs at 4.52 Å, none at 5.15 Å and all at 5.26 Å", "energy_meV_per_magnetic_atom": 5.9}, {"order": "spins opposed in none of the Pu–Pu pairs at 4.52 Å, 2/3 at 5.15 Å and 1/3 at 5.26 Å", "energy_meV_per_magnetic_atom": 6.2}]}, "structure": {"cell": {"a": 5.151, "c": 26.59}, "sites": [["Pu", "6c", 0, 0, 0.085], ["Br", "6c", 0, 0, 0.2052], ["Br", "6c", 0, 0, 0.386], ["F", "3a", 0, 0, 0]], "relaxed_in": "r²SCAN+U (U = 1 eV on Pu)", "starting_structure": "a calculated one from the Alexandria database"}, "ground_state": {"method": "r²SCAN+U", "program": "dft", "energy_above_hull_meV_per_atom": 23}, "notes_on_the_results": {"notes": ["By their coarse meshes of k-points, the list's energies can be several meV off.", "The magnetic order is undecided, since the lowest states are too close to rank with confidence. One of them has opposed spins and no net moment, and the values are for another. The pairs that F bridges at over 140° are Pu–F–Pu at 4.52 Å (180°).", "This is the lowest state found from 13 collinear starts. The list's distances and energies, per Pu, are from rougher runs with fewer k-points, on the structure relaxed from parallel spins. With the full k-points, and relaxed only where that promised a gain, the best other state lies 2.1 meV per Pu higher. The list leaves out further states, from +7.2 up.", "The electrons with a U may settle in several states, and this is the lowest that a search found in this cell.", "It is a half-metal, with its gap in the minority spin.", "The crystal comes out as a metal with its U, which suits insulators: a U favours moments, and an order of charges or orbitals that would open a gap can be missed."]}}